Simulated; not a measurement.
{"material": "amorphous SiO₂/largely crystalline HfO₂ with an oxide layer of 75% Al and 25% B", "family": "dipole layers between amorphous silica and largely crystalline hafnia", "design": {"dopant": "Al", "codopant": "B", "share": 25}, "added_cations_1e14_per_cm2": {"Al": 5.44, "B": 1.81}, "method": "Learned potentials made this structure. NEP89 quenched the two films, and PET-MAD relaxed them, and then, with every mass set to 25 u, melted the middle of the stack at 5000 K, held it at 3200 K for 4.5 ps, cooled it to 1400 K in 9 ps and then to 100 K, and relaxed it. r²SCAN at 500 eV (PAW, Γ point, dipole correction) then relaxed it for up to 12 steps, towards 0.12 eV/Å. Atoms tagged 0 stayed where the potentials put them, and those tagged 2 moved as one body. The undoped stacks' and crystalline oxides' values were calculated beforehand in the DFT code, with the same PAW files. A threshold shift is the vacuum step of a blank, which is the same stack with a layer of HfO₂, less this stack's.", "check_against_measurements": "This method missed its check: for six elements, differences between mean shifts were 0.32 V off, where 0.25 was allowed and predicting no change gives 0.44. That supports a large change's direction, and not its size. The other quantities are unchecked. Measured with Al alone, in other stacks: +40 mV for each 10¹⁴/cm² (Suarez-Segovia et al., IEEE Electron Device Letters), and +0.12 V for 0.56 nm of its oxide (Zheng et al., IEEE Transactions on Electron Devices, 2022). No measured shift was compared for B.", "limits": "There is no silicon channel, gate metal or fixed charge, and the layer was put at the interface by hand. The potentials have no explicit long-range electrostatics. PET-MAD's energies favour large dipoles more than r²SCAN's do, so it probably exaggerates differences between layers. The slab's free faces can set its gap. The melt's height is fixed by an assumed volume for each oxide, which the added thickness mostly repeats.", "note": "This is one small glass. Its step scatters from glass to glass by 0.6 to 1.2 V, depending on the layer, so only the mean of many is a prediction. A state's shares are as the DFT code divides it among the atoms, and another division would give other shares.", "zero_of_the_shifts": "The blank only adds HfO₂ to HfO₂, which should shift nothing, yet its vacuum step lies 0.26 ± 0.05 V from that of the stack with no layer, for an unknown cause. So the zero of these shifts is unsure by about that much, and those from the blank were mostly more negative than the measured ones.", "threshold_shift_of_all_cells_V": {"mean": 0.13, "standard_error": 0.077, "cells": 128, "mean_from_the_stack_with_no_layer": 0.394}, "r2SCAN": {"vacuum_step_hafnia_less_silica_eV": -2.184, "slab_gap_eV": 3.975, "highest_filled_state_shares": {"O": 0.96, "Si": 0.02, "Hf": 0.01, "Al": 0.01, "B": 0.0}, "lowest_empty_state_shares": {"O": 0.4, "Si": 0.0, "Hf": 0.6, "Al": 0.0, "B": 0.0}, "threshold_shift_V": 0.362, "largest_force_left_eV_per_angstrom": 0.106, "dopants": {"Al": {"effective_coordination_number": 4.25, "oxygen_bond_angstrom": 1.802, "share_of_its_oxygens_on_Si": 0.1, "share_of_its_oxygens_on_Hf": 0.85}, "B": {"effective_coordination_number": 2.94, "oxygen_bond_angstrom": 1.372, "share_of_its_oxygens_on_Si": 0.0, "share_of_its_oxygens_on_Hf": 0.83}}, "Si_O_Si_bridges": 45, "oxygens_on_one_Si": 6, "O_O_bonds": 0}, "structure_from_the_learned_potentials": {"cell_angstrom": [10.5, 10.5, 28.0], "elements": "O O Si O O O O O O Si Si Si Si O O Si O Si O O O Si Si O O Si O O Si O O O O Si O Si Si O O Si O O O O O O O O Si O O O Si O O O O Si Si Si Si O Si Si O O O O O Si O O Hf O O Hf O Hf Hf O O O Hf Hf O O Hf O Hf O Hf O O O Hf O Hf O O O O O Hf O O O O O O O O O O O O O O O O Hf O O Hf Hf O O O Hf O O Hf Hf O O O Hf O O Hf Hf O Hf Hf Hf O O O O Al Al B O B Al O Al O O Al O O Al O O", "tags": "11001001010010001110111011101010100111100110100101100101011000010011101021212121212121112222221211111221222211121111211111121122221122221221212211111111111111111111", "positions_angstrom": [[1.032, 2.955, 12.577], [4.316, 8.524, 9.602], [0.344, 5.976, 5.947], [9.718, 9.804, 5.135], [7.177, 3.098, 9.999], [4.152, 6.838, 7.633], [7.251, 0.693, 5.019], [9.433, 4.357, 11.209], [0.529, 8.757, 7.254], [6.889, 10.023, 11.086], [0.458, 9.596, 8.626], [3.5, 6.407, 6.206], [5.27, 5.504, 11.603], [6.832, 5.11, 6.497], [0.654, 3.058, 7.678], [5.507, 4.121, 6.365], [6.876, 10.325, 9.5], [9.484, 8.645, 11.049], [7.474, 5.293, 8.796], [6.113, 8.684, 7.639], [1.761, 2.39, 10.045], [6.271, 4.162, 9.128], [8.064, 6.645, 12.617], [4.323, 5.068, 5.75], [0.41, 8.708, 11.825], [1.719, 9.506, 11.28], [6.763, 5.791, 12.151], [5.189, 3.599, 7.873], [0.536, 2.099, 9.005], [5.562, 2.706, 5.493], [8.989, 5.701, 13.646], [8.28, 10.356, 7.223], [6.316, 0.766, 11.904], [6.818, 10.139, 7.906], [4.544, 0.043, 5.103], [1.954, 2.038, 11.652], [4.385, 3.023, 13.207], [5.929, 8.797, 11.525], [9.692, 9.0, 9.466], [5.759, 1.071, 5.656], [3.595, 9.379, 7.254], [4.339, 6.803, 11.65], [8.345, 2.287, 12.284], [9.48, 6.137, 6.876], [3.502, 2.128, 12.198], [8.721, 3.647, 7.227], [3.735, 7.748, 5.244], [1.707, 9.348, 9.658], [0.486, 8.895, 5.62], [9.63, 2.166, 9.83], [8.863, 7.168, 11.293], [1.92, 6.02, 6.424], [4.563, 8.34, 8.058], [7.444, 0.628, 14.357], [1.916, 9.595, 5.175], [5.25, 4.907, 10.114], [0.292, 7.362, 5.05], [4.432, 8.321, 11.178], [7.108, 1.546, 13.084], [8.717, 0.44, 5.751], [3.476, 9.358, 5.625], [0.119, 4.393, 5.468], [10.071, 3.192, 6.462], [8.623, 3.009, 10.818], [9.642, 1.796, 5.75], [0.574, 0.648, 8.25], [3.152, 9.032, 11.856], [1.491, 0.509, 11.776], [9.978, 7.151, 15.929], [8.234, 5.179, 7.364], [8.408, 9.74, 11.556], [5.866, 0.78, 7.253], [6.565, 5.931, 21.454], [4.595, 2.441, 17.531], [4.816, 7.044, 21.163], [6.544, 6.789, 17.492], [6.564, 4.558, 22.926], [4.673, 4.041, 18.893], [1.317, 3.267, 22.554], [4.394, 7.645, 17.199], [3.067, 4.558, 22.925], [6.495, 0.428, 19.304], [8.316, 8.517, 22.55], [2.761, 1.556, 17.415], [1.318, 9.772, 20.967], [2.257, 7.743, 14.906], [8.281, 4.389, 18.939], [9.827, 3.145, 18.819], [3.065, 5.931, 21.451], [3.065, 9.808, 22.926], [10.066, 0.684, 21.45], [10.066, 4.56, 22.927], [3.066, 2.117, 22.981], [6.566, 7.367, 22.979], [1.173, 9.373, 18.922], [1.317, 4.522, 20.97], [6.5, 1.685, 17.443], [10.193, 5.717, 19.362], [4.484, 4.5, 12.558], [8.055, 0.337, 17.103], [6.677, 3.129, 18.889], [8.314, 4.522, 20.971], [8.316, 3.267, 22.554], [9.79, 8.344, 18.452], [10.066, 2.119, 22.978], [3.065, 7.367, 22.976], [4.816, 1.796, 21.163], [10.066, 7.37, 22.978], [8.422, 5.899, 17.597], [2.803, 3.088, 19.029], [3.078, 0.418, 19.135], [8.314, 9.772, 20.966], [6.825, 6.015, 15.52], [10.077, 0.205, 19.368], [5.986, 2.691, 13.458], [3.958, 3.337, 14.724], [8.315, 7.047, 21.162], [3.131, 5.627, 19.204], [6.487, 5.69, 19.321], [5.552, 4.418, 15.43], [3.133, 8.448, 19.328], [6.859, 3.096, 16.127], [0.103, 4.674, 12.807], [6.565, 0.681, 21.453], [1.405, 10.236, 17.15], [0.784, 5.16, 17.193], [10.065, 9.81, 22.919], [1.317, 8.517, 22.55], [4.815, 9.769, 20.969], [1.317, 1.799, 21.163], [8.337, 9.714, 18.784], [1.045, 4.068, 18.914], [4.817, 4.52, 20.968], [6.567, 2.117, 22.979], [6.566, 9.808, 22.925], [4.816, 8.515, 22.552], [1.428, 7.58, 17.668], [8.316, 1.798, 21.162], [3.065, 0.682, 21.454], [0.74, 8.726, 15.829], [1.315, 7.047, 21.161], [4.858, 9.503, 18.875], [10.065, 5.932, 21.454], [4.817, 3.266, 22.552], [1.546, 5.925, 12.666], [3.444, 0.692, 15.727], [1.319, 4.73, 14.92], [7.826, 7.847, 13.658], [4.024, 7.728, 15.393], [10.159, 6.65, 17.707], [4.442, 10.3, 15.838], [5.22, 10.427, 17.049], [1.204, 4.281, 16.198], [8.143, 9.947, 15.475], [7.612, 8.344, 16.28], [3.036, 7.082, 18.248], [4.086, 6.081, 14.774], [6.587, 8.4, 18.798], [8.311, 7.028, 15.153], [5.095, 5.112, 17.245], [4.685, 9.266, 15.013], [2.389, 6.029, 14.181], [9.825, 9.725, 15.055], [1.497, 3.041, 16.741]]}, "structure_after_r2SCAN": {"cell_angstrom": [10.5, 10.5, 28.0], "elements": "O O Si O O O O O O Si Si Si Si O O Si O Si O O O Si Si O O Si O O Si O O O O Si O Si Si O O Si O O O O O O O O Si O O O Si O O O O Si Si Si Si O Si Si O O O O O Si O O Hf O O Hf O Hf Hf O O O Hf Hf O O Hf O Hf O Hf O O O Hf O Hf O O O O O Hf O O O O O O O O O O O O O O O O Hf O O Hf Hf O O O Hf O O Hf Hf O O O Hf O O Hf Hf O Hf Hf Hf O O O O Al Al B O B Al O Al O O Al O O Al O O", "tags": "11001001010010001110111011101010100111100110100101100101011000010011101021212121212121112222221211111221222211121111211111121122221122221221212211111111111111111111", "positions_angstrom": [[0.867, 2.985, 12.571], [4.281, 8.578, 9.589], [0.344, 5.976, 5.947], [9.718, 9.804, 5.135], [7.073, 3.106, 9.959], [4.152, 6.838, 7.633], [7.251, 0.693, 5.019], [9.332, 4.386, 11.051], [0.529, 8.757, 7.254], [6.824, 10.057, 11.074], [0.458, 9.596, 8.626], [3.5, 6.407, 6.206], [5.113, 5.566, 11.519], [6.832, 5.11, 6.497], [0.654, 3.058, 7.678], [5.507, 4.121, 6.365], [6.859, 10.325, 9.492], [9.396, 8.665, 11.018], [7.468, 5.305, 8.791], [6.113, 8.684, 7.639], [1.65, 2.403, 10.067], [6.228, 4.21, 9.096], [7.913, 6.668, 12.542], [4.323, 5.068, 5.75], [0.314, 8.696, 11.825], [1.618, 9.523, 11.295], [6.587, 5.813, 12.135], [5.189, 3.599, 7.873], [0.472, 2.096, 8.988], [5.562, 2.706, 5.493], [8.825, 5.71, 13.537], [8.28, 10.356, 7.223], [6.216, 0.843, 11.802], [6.818, 10.139, 7.906], [4.544, 0.043, 5.103], [1.783, 2.043, 11.664], [4.195, 3.102, 13.099], [5.842, 8.861, 11.547], [9.665, 9.03, 9.454], [5.759, 1.071, 5.656], [3.595, 9.379, 7.254], [4.208, 6.878, 11.603], [8.225, 2.379, 12.227], [9.48, 6.137, 6.876], [3.335, 2.106, 12.187], [8.721, 3.647, 7.227], [3.735, 7.748, 5.244], [1.675, 9.348, 9.683], [0.486, 8.895, 5.62], [9.535, 2.14, 9.773], [8.72, 7.2, 11.223], [1.92, 6.02, 6.424], [4.563, 8.34, 8.058], [7.168, 0.819, 14.295], [1.916, 9.595, 5.175], [5.195, 5.011, 10.024], [0.292, 7.362, 5.05], [4.349, 8.402, 11.166], [6.934, 1.687, 12.97], [8.717, 0.44, 5.751], [3.476, 9.358, 5.625], [0.119, 4.393, 5.468], [10.071, 3.192, 6.462], [8.531, 3.022, 10.725], [9.642, 1.796, 5.75], [0.574, 0.648, 8.25], [3.076, 9.116, 11.865], [1.307, 0.512, 11.8], [9.675, 7.363, 15.777], [8.234, 5.179, 7.364], [8.343, 9.779, 11.55], [5.866, 0.78, 7.253], [6.182, 6.132, 21.255], [4.247, 2.621, 17.337], [4.433, 7.245, 20.964], [6.175, 6.998, 17.347], [6.181, 4.758, 22.727], [4.299, 4.22, 18.704], [0.935, 3.468, 22.355], [4.038, 7.834, 17.004], [2.684, 4.759, 22.726], [6.116, 0.631, 19.12], [7.933, 8.718, 22.351], [2.406, 1.74, 17.195], [0.936, 9.973, 20.768], [1.973, 7.897, 14.693], [7.905, 4.578, 18.727], [9.45, 3.336, 18.647], [2.682, 6.132, 21.253], [2.682, 10.008, 22.727], [9.683, 0.885, 21.251], [9.683, 4.761, 22.728], [2.683, 2.318, 22.782], [6.183, 7.568, 22.78], [0.795, 9.565, 18.73], [0.934, 4.722, 20.771], [6.154, 1.892, 17.293], [9.832, 5.908, 19.168], [4.238, 4.548, 12.387], [7.739, 0.57, 16.983], [6.292, 3.32, 18.763], [7.931, 4.723, 20.772], [7.933, 3.468, 22.355], [9.436, 8.519, 18.32], [9.683, 2.32, 22.779], [2.682, 7.567, 22.778], [4.433, 1.996, 20.965], [9.683, 7.571, 22.779], [8.072, 6.121, 17.418], [2.437, 3.278, 18.829], [2.727, 0.631, 18.936], [7.931, 9.972, 20.767], [6.499, 6.263, 15.385], [9.704, 0.392, 19.177], [5.807, 2.828, 13.314], [3.761, 3.453, 14.607], [7.932, 7.247, 20.964], [2.76, 5.833, 19.008], [6.13, 5.889, 19.133], [5.285, 4.63, 15.274], [2.77, 8.647, 19.138], [6.61, 3.373, 16.077], [-0.066, 4.724, 12.673], [6.183, 0.882, 21.254], [1.067, 10.422, 16.965], [0.414, 5.345, 17.005], [9.682, 10.011, 22.721], [0.934, 8.718, 22.351], [4.433, 9.97, 20.77], [0.934, 1.999, 20.964], [7.969, 9.884, 18.607], [0.672, 4.249, 18.726], [4.434, 4.72, 20.769], [6.184, 2.318, 22.781], [6.184, 10.009, 22.726], [4.434, 8.716, 22.353], [1.071, 7.782, 17.479], [7.933, 1.999, 20.963], [2.683, 0.882, 21.255], [0.46, 8.91, 15.616], [0.933, 7.248, 20.962], [4.48, 9.72, 18.686], [9.682, 6.133, 21.255], [4.434, 3.467, 22.353], [1.339, 5.999, 12.454], [3.109, 0.833, 15.531], [1.074, 4.928, 14.758], [7.654, 7.91, 13.527], [3.733, 7.898, 15.183], [9.822, 6.849, 17.536], [4.129, 10.465, 15.646], [4.903, 10.618, 16.854], [0.882, 4.481, 16.021], [7.868, 10.167, 15.397], [7.313, 8.579, 16.181], [2.677, 7.289, 18.057], [3.819, 6.246, 14.584], [6.199, 8.599, 18.644], [8.006, 7.242, 15.092], [4.748, 5.303, 17.071], [4.406, 9.432, 14.827], [2.136, 6.191, 13.972], [9.529, 9.93, 14.934], [1.147, 3.231, 16.548]]}, "run_times": ["melt and quench of 2 cells with the learned potential PET-MAD, 64 runs (164 atoms): 2,180 to 7,327 s each on 4 vCPUs (AMD EPYC, Intel Xeon).", "r²SCAN relaxation, 128 runs (164 atoms): 112 to 1,046 s each on 16 vCPUs (AMD EPYC, Intel Xeon).", "HSE06 single point, 4 runs (164 atoms): 366 to 703 s each on 16 vCPUs (AMD EPYC)."]}